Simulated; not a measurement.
{"what": "Modifying a surface, as before an etch: added O, on bare Ir(100)", "coverage": "16 O atoms in the cell, which is 13.6 per nm², or 1 for each (1×1) cell of the unreconstructed face", "series": "The coverage changes, through 1, 4, 8, 12, 16, 24 and 32 in the cell.", "method": "Plane-wave PAW DFT in our DFT code, with a smooth cutoff centred on 570 eV, a Γ-centred 3×3 mesh, a dipole correction, and Gaussian smearing of 0.2 eV, extrapolated to zero. Slabs and gases were relaxed in r²SCAN+rVV10. RPBE and rev-vdW-DF2 are single points on the r²SCAN+rVV10 structures and lattice, and of those only rev-vdW-DF2 has dispersion. The cell keeps the untreated lattice, so a modified layer can be strained. Energies have no zero-point, thermal or spin–orbit terms, and none is a barrier. Each slab's energy had a search for lower electronic states, spin-polarised ones included. Each gas is the lowest of a few shapes, in each functional's own lowest spin, which needn't be the measured ground state.", "starting_surface": "Ir₈₀, over 117.6 Å². The slab was cut from the bulk crystal, with 5 atomic layers. The lowest 2 are held at the bulk's places. It lacks any reconstruction that needs a larger cell or another number of atoms, which the real clean face can have.", "search": "Basin hopping with short anneals, on the learned potentials PET-MAD-XS and PET-MAD-S (1.6), which have no spin, tried 32,850 structures, with the added atoms on the surface, in its bonds and beneath it. From the lowest, 200 more were tried on another learned potential. The lowest structures on like materials, at a neighbouring coverage (after a further search) and with other added elements were also tried here, first on a learned potential. The surface's own atoms could move, but none was added or lost. A structure didn't count if a molecule had come off, if two like added atoms had bonded, if one lay among the held atoms, or if it stood over 6 Å above the starting top. DFT calculated 20 of them and relaxed 3, with PET-MAD-S choosing the optimiser's steps. DFT ranked them without spin, apart from the few that had a search for lower states, and then tried 6 of the others again with spin. The lowest in this cell needn't be the real surface's form, nor one that it can reach.", "known_errors": "This kind's check against measurements passed for structures, and missed for energies and levels. In r²SCAN+rVV10, 25 bond lengths of adatoms on metals, Si and Ge were off by a mean 1.3% (0.03 Å), and the commonest site was right in all 30 layers, though for I on Ni(100) the lowest structure was a rebuilt one, and not the measured overlayer. It overbound H, O, Cl and I on metals by a mean 12% of the bond to the free atom (0.41 eV in 14 cases, against a mark of 8%), and by 28% in the four with a halogen. On those 14, rev-vdW-DF2 erred by 12% and RPBE by 5%. They take the lowest calculated coverage, which can be below the measured one. In r²SCAN+rVV10, eight changes of a work function, ionisation energy or electron affinity were off by a mean 38% (0.51 eV, against a mark of 25%), and 11 of 12 measured signs were right. The largest error was 87% (2.6 eV), for O on diamond, where the search found a rebuilt layer that the real surface needn't have. Against nine measured enthalpies of reactions among main-group gases, the bare electronic energies were off by a mean 2% (0.16 eV) in r²SCAN+rVV10, 8% in RPBE, 5% in rev-vdW-DF2 and 2% in HSE06. Against four of tungsten's fluorides, which also lack spin–orbit coupling, r²SCAN+rVV10 overbound by a mean 7% (0.9 eV). Removal energies haven't been checked against measurements, and aren't etch rates. They can jump by several eV between coverages, with how well the hole heals. Of about 1,600 whose remaining atoms another calculation also reached, a fifth were over 10% lower with the rest in its lowest known form. RPBE's removal energies can be far below the others'. In one test each on Si, TiN and HfO₂, relaxing the slabs in RPBE at its own volume raised them by 1, 5 and 19% (up to 0.65 eV), which closed under a fifth of that difference. A second search, twice as hard and from another seed, ended over 0.05 eV a cell above or below the first in 3 of 78 plain overlayers, and in 33 of 76 rebuilt layers. Those 33 differed by a median 3% of the mean reaction energy (0.04 eV), and four by over 10%. On the same structures and one k-point, VASP differed from our DFT code by a mean 0.7% in both 173 reaction energies (0.01 eV) and 100 removal energies (0.03 eV).", "lowest_structure_in_r²SCAN+rVV10": "The added atoms lie on the surface, and break none of its back bonds.", "reaction_energies_eV (negative is downhill)": [{"reaction": "1/2 O₂(g) → O(surface)", "mean_from_the_starting_surface": {"r²SCAN+rVV10": -1.77, "RPBE": -1.27, "rev-vdW-DF2": -1.72}, "methods_on_its_sign": "they agree", "mean_from_12_to_16_in_the_cell": {"r²SCAN+rVV10": -1.36, "RPBE": -0.98, "rev-vdW-DF2": -1.41}}, {"reaction": "O(g) → O(surface)", "mean_from_the_starting_surface": {"r²SCAN+rVV10": -4.6, "RPBE": -4.16, "rev-vdW-DF2": -4.8}, "methods_on_its_sign": "they agree"}, {"reaction": "H₂O(g) → O(surface) + H₂(g)", "mean_from_the_starting_surface": {"r²SCAN+rVV10": 0.71, "RPBE": 1.09, "rev-vdW-DF2": 0.7}, "methods_on_its_sign": "they agree"}], "taking_off_an_atom": {"about": "The energy to take one atom of the surface into the gas, alone or with ligands from within 5 Å. PET-MAD-S ranked up to 12 unlike atoms that have enough within that reach, mostly with only their own and the nearest others, and DFT relaxed what the easiest of those left behind. That had no further search, so each value is an upper bound on its reaction's energy in this cell. A lone atom was taken from a modified site. Bonds and moves are net changes, since a like atom can drop into the hole. Only these products were tried.", "from_this_surface": [{"leaves_as": "Ir(g)", "its_unpaired_electrons_in_r²SCAN+rVV10": 3, "energy_eV": {"r²SCAN+rVV10": 9.78, "RPBE": 8.28, "rev-vdW-DF2": 9.84}, "methods_on_the_sign": "they agree", "bonds_cut": {"Ir–Ir": 8, "Ir–O": 2}, "atoms_tried": 1, "largest_move_of_the_rest_Å": 0.18}, {"leaves_as": "IrO₂(g)", "its_unpaired_electrons_in_r²SCAN+rVV10": 1, "energy_eV": {"r²SCAN+rVV10": 5.39, "RPBE": 2.94, "rev-vdW-DF2": 4.92}, "methods_on_the_sign": "they agree", "bonds_cut": {"Ir–Ir": 8, "Ir–O": 2}, "its_ligands": "It had 2 of its 2 ligands already.", "atoms_tried": 1, "largest_move_of_the_rest_Å": 0.61}, {"leaves_as": "IrO₃(g)", "its_unpaired_electrons_in_r²SCAN+rVV10": 1, "energy_eV": {"r²SCAN+rVV10": 4.6, "RPBE": 1.91, "rev-vdW-DF2": 4.09}, "methods_on_the_sign": "they agree", "bonds_cut": {"Ir–O": 4, "Ir–Ir": 8}, "net_bonds_gained_by_the_rest": {"Ir–O": 1}, "its_ligands": "It had 2 of its 3 ligands, and took 1 from other atoms.", "atoms_tried": 1, "largest_move_of_the_rest_Å": 1.29}], "from_the_starting_surface": [{"leaves_as": "Ir(g)", "its_unpaired_electrons_in_r²SCAN+rVV10": 3, "energy_eV": {"r²SCAN+rVV10": 8.32, "RPBE": 7.08, "rev-vdW-DF2": 8.44}, "methods_on_the_sign": "they agree", "bonds_cut": {"Ir–Ir": 8}, "atoms_tried": 1, "largest_move_of_the_rest_Å": 0.06}]}, "the_modified_layer": {"about": "All in r²SCAN+rVV10, as means over each group. For the surface's own atoms, two numbers are the values before and after the modification. Bonds are judged by distance. A back bond joins two of the starting surface's atoms, other than H and terminal groups, and counts as broken once it's 25% longer or another atom has gone into it. ICOHP (more negative for a stronger covalent bond, and not a bond energy) and the bond order ICOBI come from our DFT code's own, still provisional projection, and compare only between bonds of the same elements. Bader's charges are left out where their basins are in doubt. Löwdin's depend on the projection, and show only trends.", "added_atoms": [{"atoms": "16 O, bonded to 2 Ir", "height_over_those_Å": 1.36, "Bader_charge_e": -0.67, "Löwdin_charge_e": -0.53, "O–Ir": {"length_Å": 1.918, "ICOHP_eV": -4.62, "ICOBI": 0.6}}], "lowest_and_highest_added_atom_over_the_starting_top_Å": [1.47, 1.47], "mean_distance_to_the_nearest_like_added_atom_Å": {"O": 2.71}, "the_surface's_atoms": [{"atoms": "16 Ir, bonded to 2 O of the added atoms", "rise_Å": 0.11, "Bader_charge_e": [-0.06, 0.71], "change_of_Löwdin_charge_e": 0.63, "back_bonds_an_atom": {"before": 8.0, "kept": 8.0}, "kept_back_bonds": {"to": "Ir", "length_Å": [2.673, 2.717], "ICOHP_eV": [-1.62, -1.32], "ICOBI": [0.297, 0.239]}}], "broken_back_bonds_in_the_cell": 0}, "levels_eV": {"work_function_before_and_after": {"r²SCAN+rVV10": [5.73, 7.57], "RPBE": [5.4, 7.08], "rev-vdW-DF2": [5.8, 7.49]}, "its_change": {"r²SCAN+rVV10": 1.83, "RPBE": 1.68, "rev-vdW-DF2": 1.68}}, "other_structures": {"others_that_r²SCAN+rVV10_relaxed_to_within_0.01_to_0.2_eV_a_cell": 0, "some_with_other_sites_or_bonds (which needn't be the next lowest)": [{"r²SCAN+rVV10_energy_above_this_one_eV_a_cell": 2.15, "added_atoms": "8 O bonded to 3 Ir; 4 O bonded to 2 Ir; 4 O bonded to 3 Ir, with at least one of those over 0.6 Å above it. Broken bonds of the surface's own: 20. New ones: 8."}]}, "structure": {"about": "Relaxed in r²SCAN+rVV10, in Cartesian Å, and without its 32 deepest atoms.", "cell": [[10.844, 0.0, 0.0], [0.0, 10.844, 0.0], [0.0, 0.0, 27.0]], "added": ["O 2.71 9.49 11.05", "O 8.13 9.49 11.05", "O 2.71 1.36 11.05", "O 5.42 4.07 11.05", "O 8.13 1.36 11.05", "O 0.00 6.78 11.05", "O 2.71 6.78 11.05", "O 5.42 1.36 11.05", "O 8.13 6.78 11.05", "O 2.71 4.07 11.05", "O 8.13 4.07 11.05", "O 0.00 4.07 11.05", "O 5.42 6.78 11.05", "O 0.00 1.36 11.05", "O 0.00 9.49 11.05", "O 5.42 9.49 11.05"], "others": ["Ir 6.78 6.78 9.69", "Ir 6.78 9.49 9.69", "Ir 6.78 1.36 9.69", "Ir 6.78 4.07 9.69", "Ir 9.49 6.78 9.69", "Ir 9.49 9.49 9.69", "Ir 9.49 1.36 9.69", "Ir 9.49 4.07 9.69", "Ir 1.36 1.36 9.69", "Ir 1.36 4.07 9.69", "Ir 1.36 6.78 9.69", "Ir 1.36 9.49 9.69", "Ir 4.07 1.36 9.69", "Ir 4.07 4.07 9.69", "Ir 4.07 6.78 9.69", "Ir 4.07 9.49 9.69", "Ir 5.42 5.42 7.76", "Ir 5.42 8.13 7.76", "Ir 5.42 10.84 7.76", "Ir 5.42 2.71 7.76", "Ir 8.13 5.42 7.76", "Ir 8.13 8.13 7.76", "Ir 8.13 10.84 7.76", "Ir 8.13 2.71 7.76", "Ir 0.00 10.84 7.76", "Ir 0.00 2.71 7.76", "Ir 0.00 5.42 7.76", "Ir 0.00 8.13 7.76", "Ir 2.71 10.84 7.76", "Ir 2.71 2.71 7.76", "Ir 2.71 5.42 7.76", "Ir 2.71 8.13 7.76", "Ir 4.07 4.07 5.83", "Ir 4.07 6.78 5.83", "Ir 4.07 9.49 5.83", "Ir 4.07 1.36 5.83", "Ir 6.78 4.07 5.83", "Ir 6.78 6.78 5.83", "Ir 6.78 9.49 5.83", "Ir 6.78 1.36 5.83", "Ir 9.49 9.49 5.83", "Ir 9.49 1.36 5.83", "Ir 9.49 4.07 5.83", "Ir 9.49 6.78 5.83", "Ir 1.36 9.49 5.83", "Ir 1.36 1.36 5.83", "Ir 1.36 4.07 5.83", "Ir 1.36 6.78 5.83"]}, "run_times": ["r²SCAN+rVV10 relaxation of the starting surface in our DFT code, with other functionals' single points (80 atoms): 6,289 s on 16 vCPUs (Intel Xeon).", "r²SCAN+rVV10 relaxations of a gas in our DFT code, with other functionals' single points, 7 runs (1 to 4 atoms): 29 to 1,806 s each on 8 vCPUs (AMD EPYC).", "r²SCAN+rVV10 relaxations with the treatment undone, in our DFT code (80 atoms): 222 s on 32 vCPUs (AMD EPYC).", "r²SCAN+rVV10 relaxations of the surfaces that products leave behind, in our DFT code, with other functionals' single points, 2 runs (79 to 95 atoms): 1,375 to 22,264 s each on 32 vCPUs (Intel Xeon).", "basin hopping on the learned potentials PET-MAD-XS and PET-MAD-S (1.6), 3 runs (96 atoms): 2,250 to 3,587 s each on 16 vCPUs (AMD EPYC).", "random changes to structures, with no calculation: 6 s on 4 vCPUs (Intel Xeon).", "relaxations with a learned potential, and not DFT, 3 runs (96 atoms): 1 to 19 s each on one shared H100.", "r²SCAN+rVV10 relaxations of a coverage's candidates in our DFT code, with other functionals' single points, 2 runs (96 atoms): 4,189 to 5,059 s each on 32 vCPUs (Intel Xeon)."]}